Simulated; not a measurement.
{"formula": "TiFeRhSn", "space_group": "F-43m", "property": "Bader charges", "method": {"name": "r²SCAN, with Bader's analysis of the density", "program": "our DFT code", "known_error": "In our tests on over 100 crystals, our DFT code's and VASP's mean charges of an element differed by 0.01 e in the median, and by about 0.3 e at most, in perchlorates, where our DFT code's match a calculation with all the electrons."}, "notes": ["A Bader charge is not an oxidation state: in a salt it's usually smaller, and in an alloy it also counts how the atoms share the space.", "Our own script averages the atoms' charges, and gives any maximum of the density on a bond between two like atoms of a non-metal or metalloid to those atoms.", "Electrons between the atoms, as in an electride, count as an atom's unless the density has a maximum there.", "The values leave out spin–orbit coupling.", "The remaining notes are on the crystal's structure and ground state.", "r²SCAN puts the magnetic metals Cr, Fe and Co too low in energy beside many of their compounds, so one that has been made can seem unstable, most of all where that element is among its competing phases. r²SCAN puts grey tin, the reference for Sn, about 0.1 eV per atom too far below white tin, the metal (against the real difference in Mehl et al., arXiv:2010.07168). So a metal's formation energy can be about 0.1 eV too high for each Sn atom, as our fit to measured intermetallics also finds, with a wide scatter. That changes its energy above the hull only where elemental Sn is a competing phase.", "r²SCAN can give a metal moments that are too large, or that the real one lacks, and can choose the wrong order."], "caution": "The crystal's structure or ground state is in some doubt; see the notes after the results.", "structure": {"cell": {"a": 6.221}, "sites": [["Ti", "4a", 0, 0, 0], ["Fe", "4c", 0.25, 0.25, 0.25], ["Rh", "4d", 0.75, 0.75, 0.75], ["Sn", "4b", 0.5, 0.5, 0.5]], "relaxed_in": "r²SCAN", "starting_structure": "a calculated one from the Open Quantum Materials Database"}, "values": {"mean_charges_e": {"Ti": 1.38, "Fe": -0.25, "Rh": -1.24, "Sn": 0.11}, "mean_basin_volumes_Å3": {"Ti": 10.0, "Fe": 13.8, "Rh": 19.1, "Sn": 17.4}}, "ground_state": {"method": "r²SCAN", "program": "our DFT code", "energy_above_hull_meV_per_atom": 45, "magnetic_order": "antiferromagnetic"}, "notes_on_the_results": {"notes": ["The remaining notes are on the crystal's structure and ground state.", "In its magnetic order, a distortion strains the crystal by up to 0.4%, which is averaged out in the structure that is given."]}, "run_times": {"this_property": ["Our DFT code, r²SCAN single point with Bader charges (8 atoms, 720 k-points, spin-polarised): 63 s on 4 vCPUs (AMD EPYC)."]}}